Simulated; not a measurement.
{"formula": "Cs2NaTbCl6", "space_group": "Fm-3m", "property": "Seebeck coefficient against doping and temperature", "of": {"carriers": "holes"}, "method": {"name": "Boltzmann equation at a constant relaxation time, on r²SCAN's bands with spin–orbit coupling and without rVV10", "program": "VASP 6.6.1 and BoltzTraP2 26.3.1", "known_error": "In our only tests with gaps over 1 eV in r²SCAN, on three oxides and TiCoSb, whose gaps reach 2.2 eV, it fell short of all 14 measured coefficients, typically by a third."}, "notes": ["The bands are VASP's, with its own PAW files, since our DFT code can't give spin–orbit coupling with the PAW files that we made to hold 4f in the core. So their gap without the coupling can differ from the ground state's.", "BoltzTraP2 interpolated the bands from 29 k-points that symmetry leaves distinct, and misses further points near the edges by about 1 meV.", "Each mass is that of one parabolic band with as many holes and the same conductivity or Seebeck coefficient.", "While one sign of carrier conducts, the coefficient depends on how the relaxation time changes with energy, and not on its length. The second set of values has scattering in proportion to the density of states, which in doped crystals missed measurements by more, nearly always falling short, and sometimes had the wrong sign.", "Doping only moves the Fermi level in the static crystal's bands, which is crude at 10²¹ per cm³. Phonon drag and polarons are left out, and whether the crystal can be so doped or so heated isn't calculated.", "The remaining notes are on the crystal's structure and ground state.", "Tb is calculated as trivalent, with its 4f electrons held in the core, so their moment and levels are left out. Its PAW file is pslibrary's, regenerated with an added f projector that was set by agreement with VASP.", "The gap in r²SCAN+rVV10 is usually too narrow, but the 4f levels that are left out, above all Pr's and Tb's, can really lie inside a wide gap, and make the real one narrower still."], "caution": "Some of these results are doubtful; see the notes after them.", "structure": {"cell": {"a": 10.658}, "sites": [["Cs", "8c", 0.25, 0.25, 0.25], ["Na", "4a", 0, 0, 0], ["Tb", "4b", 0.5, 0.5, 0.5], ["Cl", "24e", 0.2535, 0, 0]], "relaxed_in": "r²SCAN+rVV10", "starting_structure": "a calculated one from the Materials Project"}, "values": {"net_doping_per_cm3": [1e+18, 1e+19, 1e+20, 1e+21], "seebeck_coefficient_microvolt_per_K": {"300 K": [737, 539, 342, 150], "600 K": [796, 597, 399, 201], "900 K": [832, 634, 436, 238]}, "seebeck_coefficient_with_scattering_by_density_of_states_microvolt_per_K": {"300 K": [683, 485, 294, 130], "600 K": [764, 565, 367, 172], "900 K": [800, 601, 403, 205]}, "conductivity_over_relaxation_time_1e18_per_ohm_m_s": {"300 K": [0.011, 0.11, 1.1, 11], "600 K": [0.0096, 0.096, 0.96, 9.1], "900 K": [0.0077, 0.077, 0.77, 7.3]}, "fermi_level_below_the_valence_band_top_eV": {"300 K": [-0.15, -0.09, -0.03, 0.04], "600 K": [-0.36, -0.25, -0.13, 0.01], "900 K": [-0.6, -0.42, -0.24, -0.05]}, "conductivity_mass_in_electron_masses": {"300 K": [2.5, 2.5, 2.5, 2.6], "600 K": [2.9, 2.9, 2.9, 3.1], "900 K": [3.6, 3.6, 3.7, 3.9]}, "seebeck_mass_in_electron_masses": {"300 K": [6.6, 6.6, 6.6, 6.1], "600 K": [5.2, 5.2, 5.2, 4.8], "900 K": [4.6, 4.6, 4.6, 4.4]}, "highest_power_factor_over_relaxation_time_1e10_W_per_m_K2_s": {"300 K": 25, "600 K": 37, "900 K": 41}, "doping_at_that_power_factor_per_cm3": {"300 K": 8e+20, "600 K": 1e+21, "900 K": 1e+21}, "seebeck_coefficient_at_that_power_factor_microvolt_per_K": {"300 K": 166, "600 K": 201, "900 K": 238}, "gap_of_these_bands_eV": 5.64}, "ground_state": {"method": "r²SCAN+rVV10", "program": "our DFT code", "energy_above_hull_meV_per_atom": 0, "magnetic_order_without_4f_moments": "none"}, "notes_on_the_results": {"notes": ["The bands have a gap of 5.64 eV, against a gap of 5.72 eV without spin–orbit coupling. The 4f electrons of Tb are held in the core. That leaves out their moments, which would scatter the carriers, and their levels, which may lie in the gap and trap them.", "Within 0.3 eV of their top, the valence bands have maxima at Γ (one valley, shared by 2 bands), at Γ (one valley, 0.06 eV lower) and at Γ (one valley, shared by 2 bands, 0.16 eV lower).", "The highest power factor is sought among the dopings of 10¹⁷ to 10²¹ per cm³ that give the coefficient the carriers' own sign, and leave the Fermi level within 0.5 eV of the gap. At 600 and 900 K it is still rising at one of those limits."]}, "run_times": {"this_property": ["VASP, r²SCAN single point, 2 runs (10 atoms): 65 s (16 k-points, light settings) and 2.4 min (4×4×4 k-mesh) on 4 vCPUs (AMD EPYC).", "VASP, r²SCAN single point with band energies (10 atoms, 3×3×3 k-mesh, bands at 22 k-points): 2.4 min on 16 vCPUs (AMD EPYC).", "VASP, r²SCAN+SOC single point with band energies, 2 runs (10 atoms, 3×3×3 k-mesh): 11 min (bands at 10 k-points) and 17 min (bands at 39 k-points) on 16 vCPUs (AMD EPYC).", "BoltzTraP2, band interpolation and Boltzmann transport (10 atoms, 15 bands, 29 irreducible k-points): 6 s on 4 vCPUs (Intel Xeon).", "BoltzTraP2, band interpolation and search for valleys (10 atoms, 15 bands, 29 irreducible k-points): 3 s on 4 vCPUs (Intel Xeon).", "Together these used 8.4 vCPU-hours."]}}